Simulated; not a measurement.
{"formula": "HfNiSi3", "space_group": "Cmmm", "property": "Bader charges", "method": {"name": "r²SCAN, with Bader's analysis of the density", "program": "our DFT code", "known_error": "In our tests on over 100 crystals, our DFT code's and VASP's mean charges of an element differed by 0.01 e in the median, and by about 0.3 e at most, in perchlorates, where our DFT code's match a calculation with all the electrons."}, "notes": ["Sites are numbered by element in the order of the structure's list, and are given only where an element's atoms differ by 0.05 e or more.", "A Bader charge is not an oxidation state: in a salt it's usually smaller, and in an alloy it also counts how the atoms share the space.", "Our own script averages the atoms' charges, and gives any maximum of the density on a bond between two like atoms of a non-metal or metalloid to those atoms.", "Electrons between the atoms, as in an electride, count as an atom's unless the density has a maximum there.", "The values leave out spin–orbit coupling."], "values": {"mean_charges_e": {"Hf": 1.66, "Ni": -1.42, "Si": -0.08}, "charges_of_unlike_sites_e": {"Si1": 0.3, "Si2": 0.15, "Si3": -0.69}, "mean_basin_volumes_Å3": {"Hf": 13.8, "Ni": 14.7, "Si": 15.0}}, "structure": {"cell": {"a": 3.881, "b": 20.125, "c": 3.762}, "sites": [["Hf", "4i", 0, 0.1731, 0], ["Ni", "4j", 0, 0.3864, 0.5], ["Si", "4i", 0, 0.4422, 0], ["Si", "4j", 0, 0.0584, 0.5], ["Si", "4j", 0, 0.2797, 0.5]], "relaxed_in": "r²SCAN", "starting_structure": "a calculated one from the Open Quantum Materials Database"}, "ground_state": {"method": "r²SCAN", "program": "our DFT code", "energy_above_hull_meV_per_atom": 31, "magnetic_order": "none"}, "run_times": {"this_property": ["Our DFT code, r²SCAN single point with Bader charges (10 atoms, 640 k-points): 73 s on 4 vCPUs (Intel Xeon)."]}}